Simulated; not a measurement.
{"formula": "Hf3Zr3FeTe2", "space_group": "P-62m", "property": "orbital make-up of the electronic states", "method": {"name": "r²SCAN, with Löwdin's projections of the states", "program": "our DFT code", "known_error": "In our tests on 61 crystals, our DFT code and VASP agreed within 0.05 eV on a centre and 1 point on a share nine times in ten, but another choice of orbitals often changes a share by 10 to 60% of itself, and typically moves a centre by 0.1 eV, or by 0.3 for an early metal's d and 0.7 for a metal's p."}, "notes": ["Our DFT code projects the states on free atoms' orbitals, made orthogonal by Löwdin's method, and our own script averages over energy, so counts and shares are approximate.", "A shell's centre is the mean energy of the middle 80% of its filled states, over all its element's atoms, and its marks are the means around their 10% and 90% points. Its count includes its share of the bonds, so a formally empty shell has one too.", "Energies are from the Fermi level, and states are counted down to −12 eV, or −17 for Hf 5d, Zr 4d, Te 5s and Te 5p. A shell may have gaps between its marks, so its centre is a mean and needn't be a level. Weight in a distant band can pull a mark far out, and the centre too.", "Densities of states are of both spins, and are converged to about 5%, except beside narrow peaks and in dips. Those at the Fermi level are averaged over about 0.1 eV, so beside a steep edge they take in its tail.", "The rest of the states lies in shells that aren't named, such as most elements' outer s, or in no orbital, as between the atoms. Most metals' empty p shells aren't projected on, so their neighbours' counts and shares take in part of that weight.", "These states are calculated without spin–orbit coupling, which would split Hf 5d and Te 5p.", "The remaining notes are on the crystal's structure and ground state.", "r²SCAN can give a metal moments that are too large, or that the real one lacks, and can choose the wrong order."], "caution": "The crystal's structure or ground state is in some doubt; see the notes after the results.", "structure": {"cell": {"a": 7.713, "c": 3.654}, "sites": [["Hf", "3f", 0.2366, 0, 0], ["Zr", "3g", 0.5938, 0, 0.5], ["Fe", "1b", 0, 0, 0.5], ["Te", "2c", "1/3", "2/3", 0]], "relaxed_in": "r²SCAN", "starting_structure": "a calculated one from the Open Quantum Materials Database"}, "values": {"filled_shells": {"Hf 5d": {"electrons_per_atom": 3.1, "centre_eV": -1.93, "lower_mark_eV": -4.8, "upper_mark_eV": -0.4}, "Zr 4d": {"electrons_per_atom": 3.3, "centre_eV": -2.1, "lower_mark_eV": -6.0, "upper_mark_eV": -0.4}, "Fe 3d": {"electrons_per_atom": 6.8, "centre_eV": -2.18, "lower_mark_eV": -3.1, "upper_mark_eV": -0.7}, "Te 5s": {"electrons_per_atom": 1.6, "centre_eV": -13.34, "lower_mark_eV": -13.8, "upper_mark_eV": -11.3}, "Te 5p": {"electrons_per_atom": 4.2, "centre_eV": -5.27, "lower_mark_eV": -6.6, "upper_mark_eV": -2.9}}, "states_at_the_fermi_level_per_eV_per_atom": 0.57, "mean_states_per_eV_per_atom_in_ranges_from_the_fermi_level": {"−1.5 to 0 eV": 0.85, "−0.3 to 0 eV": 0.63, "0 to 0.3 eV": 0.59, "0 to 1.5 eV": 0.8}, "shares_at_the_fermi_level_percent": {"Zr 4d": 42, "Hf 5d": 38, "Fe 3d": 11, "Te 5p": 1, "the rest": 7}, "states_at_the_fermi_level_per_eV_per_atom_of_its_element": {"Hf 5d": 0.65, "Zr 4d": 0.72, "Fe 3d": 0.56, "Te 5s": 0.009, "Te 5p": 0.038}}, "ground_state": {"method": "r²SCAN", "program": "our DFT code", "energy_above_hull_meV_per_atom": 5, "magnetic_order": "ferromagnetic", "kind_of_order_is_decided_in_this_method": false}, "notes_on_the_results": {"notes": ["Within 1.5 eV of the Fermi level the density of states, per eV and atom and averaged over about 0.1 eV, is highest (1.22) at the lower end of that range. Within 1.5 eV of the Fermi level it is lowest (0.55) at +0.05 eV.", "The remaining notes are on the crystal's structure and ground state.", "The magnetic order is undecided, since an order that lay near or below parallel spins in rougher runs has no final run on this structure.", "A distortion to a lower symmetry shifts atoms by up to 0.06 Å, which is averaged out in the structure that is given."]}, "run_times": {"this_property": ["Our DFT code, r²SCAN single point with density of states, 2 runs (36 atoms, 486-point k-mesh for the density of states, spin-polarised): 50 min (150 k-points) and 2.0 h (315 k-points) on 16 vCPUs (AMD EPYC)."]}}